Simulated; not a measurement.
{"formula": "Pa2N3Cl", "space_group": "C2/m", "property": "refractive index and optical absorption", "method": {"name": "r²SCAN+rVV10 by independent particles, moved to HSE06's gap, without excitons, local fields, phonons or spin–orbit coupling", "program": "dft", "known_error": "In our tests on 54 crystals with direct gaps over 1.2 eV, it missed the refractive index measured below the gap by 3% on average, while Abbe numbers were about a quarter too high, and absorption near the edge was often only half the measured."}, "notes": ["If p, d or f levels of Pa form a band edge, spin–orbit coupling mixes them, which can brighten a weak or forbidden transition, though not one that parity forbids. r²SCAN+rVV10 misplaces the f levels of Pa, so the transitions from or to them are unreliable.", "The onsets share the error of HSE06's gap. In our three tests on gaps that end in an empty f level, HSE06 without spin–orbit coupling lay 0 to 1.1 eV above the measured optical gap.", "Coordinates of k are in the reciprocal axes of the conventional cell.", "The remaining notes are on the crystal's structure and ground state.", "Few compounds of Pa have been made, so a missing competing phase is likelier than usual.", "The gap in r²SCAN+rVV10 is typically 20 to 30% too narrow, by our tests."], "caution": "Some of these results are doubtful; see the notes after them.", "values": {"refractive_index_at_long_wavelengths": 2.63, "electronic_permittivity": 6.89, "refractive_index_at_589_nm": 2.81, "refractive_index_at_589_nm_by_polarisation": {"along a": 2.6, "along c": 2.91, "along b": 2.92}, "birefringence_at_long_wavelengths": 0.263, "birefringence_at_589_nm": 0.32, "abbe_number": 10, "onset_of_direct_absorption_at_1_per_μm_eV": 3.23, "onset_above_band_gap_eV": 0.06, "onset_of_direct_absorption_at_10_per_μm_eV": 3.35, "direct_absorption_at_589_nm_per_μm": 0, "efficiency_of_an_ideal_solar_cell_0.5_μm_thick_by_direct_absorption_percent": 2.6}, "structure": {"cell": {"a": 16.311, "b": 3.851, "c": 6.604, "beta": 92.27}, "sites": [["Pa", "4i", 0.159, 0, 0.4258], ["Pa", "4i", 0.3393, 0, 0.114], ["N", "4i", 0.12, 0, 0.7372], ["N", "4i", 0.2014, 0, 0.1042], ["N", "4i", 0.3009, 0, 0.4491], ["Cl", "4i", 0.4542, 0, 0.7671]], "relaxed_in": "r²SCAN+rVV10", "starting_structure": "a guess, made by putting other elements into another crystal's structure, and relaxing or resizing it with learned potentials"}, "ground_state": {"method": "r²SCAN+rVV10", "program": "dft", "energy_above_hull_meV_per_atom": 0, "magnetic_order": "none"}, "notes_on_the_results": {"notes": ["Every transition is moved up by 0.93 eV, which makes the least direct gap 3.23 eV, as in HSE06. The band gap in HSE06 is 3.17 eV, and without phonons nothing is absorbed between the two.", "The transition across r²SCAN+rVV10's least direct gap, at the zone-boundary point k = (0, 0, 0.5), is weak: its Kane energy 2|p|²/m is 0.26 eV, as a mean over polarisations. That is summed over the 2 transitions within about 0.03 eV of the lowest. The first transition at that point whose mean Kane energy is 1 eV or more lies 1.14 eV higher.", "The polarisations' onsets lie close together: their spread, from where one reaches 1 per μm to where all do, is 0.05 eV.", "Up to 10 eV, the mean ε₂, smoothed by 0.1 eV, has peaks of 9.9 at 3.8 eV and 5.8 at 8.1 eV.", "Sunlight (AM1.5G) offers 1.1 mA/cm² above the band gap of 3.17 eV, of which a film 500 nm thick on a mirror, with no reflection at its front, absorbs 1.0 by direct transitions. With only the radiative loss of a perfect absorber with that gap, a film's efficiency would be 2.6%.", "Spin–orbit coupling, which is left out, narrows the least direct gap by 0.06 eV, and may move the onsets by as much.", "The remaining notes are on the crystal's structure and ground state.", "The crystal's strongest bonds, judged by their lengths, formed layers before its relaxation, and now form a three-dimensional network."]}, "run_times": {"this_property": ["HSE06 single point with band energies (12 atoms, 48 k-points, bands at 6 k-points): 73 s on 16 vCPUs (AMD EPYC).", "r²SCAN+rVV10 single point with independent-particle optics (12 atoms, 120 k-points, 60-point k-mesh for the optics, 138 bands, k·p interpolation between the k-points): 1.7 min on 4 vCPUs (Intel Xeon).", "r²SCAN+rVV10 single point with independent-particle optics (12 atoms, 120 k-points, 1 k-point for the optics, 67 empty bands): 94 s on 4 vCPUs (Intel Xeon).", "Together these used 33 vCPU-minutes."]}}